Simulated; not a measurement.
{"formula": "SnO2", "space_group": "P4_2/mnm", "property": "point defect", "of": {"defect": "Sr on Sn's site"}, "method": {"name": "DD-RSH-CAM supercell at one k-point, with the atoms relaxed from where r²SCAN left them after a search in PBEsol, and corrected for its size", "program": "VASP 6.6.1, with our DFT code for the band gap and the permittivities, and pydefect 0.10.1 for the correction", "known_error": "This sort of defect wasn't checked systematically, but donors' levels deeper than 0.1 eV were 0.4 eV from measured ones on average, and anion vacancies' 0.2 eV; those tests had no relaxation in the hybrid. This method failed a later check on impurities of many sorts, though it would have passed without the cases in Ge. It missed 6 of 24 measured levels, and we allowed at most a fifth. With each missed one put at a band edge, it was off by 19% of the gap on average, and a guess of mid-gap by 28%. That leaves out 82 more, which it hadn't settled or hadn't been run for. Of the 17 in hosts other than Ge it missed 3, and was off by 14%, against that guess's 25%."}, "notes": ["Charges from +2 to −2 were calculated, in a supercell of 72 atoms whose images lie 9.5 Å apart. There, at one mean-value k-point, away from Γ, VASP relaxed 21 defect structures with PBEsol, and then, with r²SCAN, the best at each charge that the defect held. A relaxation stops, often at its first step in the second functional, once it is predicted to gain under 4 meV more in the first or 8 meV in the second, and that gain is counted. One that runs out of steps may have up to 50 meV left. The size correction (after Kumagai and Oba) uses a static permittivity of 9.6 to 11.9 by axis.", "Only the nearest neighbours are listed, so longer bonds may be left out.", "The remaining notes are on the crystal's structure and ground state.", "The gap of an oxide of Zn, Cd, In or tetravalent Sn in r²SCAN is often half the real one."], "caution": "Some of these results are doubtful; see the notes after them.", "values": {"stable_charges": null, "transition_levels": null}, "structure": {"cell": {"a": 4.76, "c": 3.201}, "sites": [["Sn", "2a", 0, 0, 0], ["O", "4f", 0.3059, 0.3059, 0]], "relaxed_in": "r²SCAN", "starting_structure": "a measured one from the Crystallography Open Database"}, "ground_state": {"method": "r²SCAN", "program": "our DFT code", "energy_above_hull_meV_per_atom": 0, "magnetic_order": "none"}, "notes_on_the_results": {"notes": ["The defect's levels aren't settled, since at a charge of +2 a run didn't finish or didn't settle. The study goes on without counting those runs of the defect, so none of the numbers below is settled.", "VASP then relaxed the perfect cell and six of the defect's structures in DD-RSH-CAM, on the same lattice. The perfect cell's atoms moved by up to 0.01 Å, which gained 0.01 eV, and the defect's structures were given the same moves beforehand. The valence-band top is the perfect cell's highest level, moved by r²SCAN's step from its k-point to the true top. The gap of 4.15 eV is DD-RSH-CAM's by our DFT code on r²SCAN's structure, plus the 0.01 eV by which relaxing widened it at the cell's k-point. These values leave out spin–orbit coupling, which hardly changes the ground state's gap. DD-RSH-CAM's share of exact exchange falls from 100% at short range to 24% at long range, which is the inverse of the crystal's electronic permittivity, and is half way between at 0.3 Å.", "As the Fermi level rises through the gap, the defect's charge goes from +1 to −1, then −2. (+1/−1) lies 1.50 eV above the valence-band top and 2.65 eV below the conduction-band bottom. It takes more than one electron at once (negative U), and there the charge 0 lies 0.36 eV higher. (−1/−2) lies 2.38 eV above the valence-band top and 1.76 eV below the conduction-band bottom.", "Counting from the valence-band top, the study from r²SCAN's energies, in HSE06's gap of 2.8 eV, has (0/−1) unsettled at 0.13 eV; (−1/−2) at 1.45 eV. That puts (−1/−2) 1.39 eV below HSE06's conduction-band bottom. That study's energy at a charge of −1 isn't plain r²SCAN's, whose self-interaction tends to spread a carrier. The trapped hole's energy is taken from its orbital, as calculated in the same structure without that carrier.", "At a charge of −2, it has 6 O at 2.29 to 2.35 Å, where Sn had 6 O at 2.06 Å. At a charge of −1, with one unpaired electron and 87% of the atoms' spin on one O, it has 6 O at 2.28 to 2.46 Å, where Sn had 6 O at 2.06 Å. At a charge of +1, with one unpaired electron and 80% of the atoms' spin on one O, it has 6 O at 2.22 to 2.48 Å, where Sn had 6 O at 2.06 Å, and lies 0.5 Å off the site, and one O atom has moved 1.2 Å off its site, and two O have formed a bond of 1.45 Å.", "At a charge of +2 the run of a structure that isn't among the stable ones in r²SCAN didn't finish soundly, and is left out.", "The defect's own relaxation in DD-RSH-CAM gained 0.68 eV at +1, 0.15 eV at 0, 0.05 eV at −1 and 0.02 eV at −2. With self-interaction taken out, the study in r²SCAN traps a hole 1.45 eV from the valence-band top, at a charge of −1. Methods can differ by half an eV or more on such a carrier, even on one structure.", "At a charge of +1 the defect can capture an electron from the conduction-band bottom, which frees 2.29 eV. Its luminescence isn't settled, since its levels aren't, so these numbers are only for information. The atoms then move, by 3.1 amu^½ Å in mass-weighted distance, and give 1.31 eV to phonons, so the emission peaks at 0.98 eV. Of that relaxation, 0.27 eV is the correction for the cell's size, mostly for the ions' polarisation beyond it. The motion and its forces are only those within the cell. By the forces that set off that motion, the phonons' mean energy is 53 meV, and so the Huang–Rhys factor is 25. That makes the band 0.62 eV wide at half its height in the cold, and 0.70 eV at 300 K. The two states' parabolas cross 0.18 eV up, which is the classical barrier to capture without light. Any error in DD-RSH-CAM's gap passes into these energies. This capture is at the level (+1/0), 1.86 eV above the valence-band top and 2.29 eV below the conduction-band bottom. That isn't among the levels above, since the state at a charge of 0 misses being stable by 0.36 eV where it comes nearest. In that state, it has 6 O at 2.21 to 2.49 Å, where Sn had 6 O at 2.06 Å, and lies 0.4 Å off the site, and one O atom has moved 1.2 Å off its site, and two O have formed a bond of 1.45 Å.", "At a charge of +2 and 0 at least one starting structure didn't settle, or rearranged the whole cell, and is left out.", "No functional gave this defect settled charges or levels, so there are none to compare.", "Across a series of dopants on Sn's site in this crystal, r²SCAN, HSE06 and DD-RSH-CAM only partly agree on the trend of the levels that all three give as values. Among 12 dopants, 15 pairs of those levels have the same charges and lie at least 5% of the gap apart in some functional, and all three put 10 of these pairs in the same order. That leaves out any level that one of them doesn't settle, on which they may agree less. On whether a dopant can turn positive, negative, both or neither anywhere in the gap, they agree for 8 of the 12 whose stable charges all three give."]}, "run_times": {"this_property": ["Our DFT code, r²SCAN DFPT permittivity and Born charges with their ground state (6 atoms, 192 k-points, further k-points of its own for the field's response): 23 s on 4 vCPUs (Intel Xeon 6975P-C).", "Our DFT code, RPA@r²SCAN dielectric matrix at one q-point with its ground state (6 atoms, 8 k-points, 651 empty bands, 150 eV screening cutoff): 4 s on 4 vCPUs (AMD EPYC).", "Our DFT code, DD-RSH-CAM single point (6 atoms, 175 k-points): 8 s on 16 vCPUs (AMD EPYC).", "Our DFT code, r²SCAN single point (6 atoms, 175 k-points): 2 s on 4 vCPUs (AMD EPYC).", "Our DFT code, HSE06 single point (6 atoms, 175 k-points): 9 s on 16 vCPUs (AMD EPYC).", "Our DFT code, r²SCAN single point with band energies (6 atoms, 250 k-points, bands at 4 k-points): 5 s on 4 vCPUs (AMD EPYC).", "Our DFT code, r²SCAN DFPT Γ-point phonons, permittivity and Born charges with their ground state (6 atoms, 192 k-points, further k-points of its own for the field's response): 4 s on one H100 GPU.", "pydefect, finite-size charge corrections, 27 runs: 2 to 6 s each on 4 vCPUs (AMD EPYC), summing to 73 s.", "Its runs, timed or not, include those on the perfect crystal, and the semilocal search for the defect's structures."]}}